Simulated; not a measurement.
{"formula": "MgNiIrSn", "space_group": "F-43m", "property": "plasma frequency and Fermi velocity", "method": {"name": "r²SCAN", "program": "The DFT code and BoltzTraP2 26.3.1", "known_error": "In our tests on 28 metals, its plasma frequencies missed the measured ones by 13% in the median and were mostly too high, most of all in the magnets Fe and FeSn, at 1.7 and 2.6 times the measured."}, "notes": ["BoltzTraP2 interpolated the bands from 120 irreducible k-points. The sums over the Fermi surface are at 300 K, without spin–orbit coupling. The plasma frequency is Drude's, unscreened. All electrons are taken to have one mean free path λ, which isn't calculated. Correlations that make electrons heavier are left out."], "caution": "The crystal's structure or ground state is in some doubt; see the notes after the results.", "values": {"plasma_frequency_eV": 5.94, "rms_fermi_velocity_1e5_m_per_s": 5.95, "resistivity_times_mean_free_path_1e-16_ohm_m2": 9.08}, "structure": {"cell": {"a": 6.241}, "sites": [["Mg", "4a", 0, 0, 0], ["Ni", "4c", 0.25, 0.25, 0.25], ["Ir", "4d", 0.75, 0.75, 0.75], ["Sn", "4b", 0.5, 0.5, 0.5]], "relaxed_in": "r²SCAN", "starting_structure": "a calculated one from the Alexandria database"}, "ground_state": {"method": "r²SCAN", "program": "dft", "energy_above_hull_meV_per_atom": 63, "magnetic_order": "none", "kind_of_order_is_decided_in_this_method": false}, "notes_on_the_results": {"notes": ["On their own k-mesh, these sums have 0.58 states per eV and atom at the Fermi level.", "The remaining notes are on the crystal's structure and ground state.", "The magnetic order is undecided, since the lowest states are too close to rank with confidence."]}, "run_times": {"this_property": ["r²SCAN single point with band energies, 3 runs (4 atoms, 9×9×9 k-mesh): from 7 s (bands at 56 k-points) to 23 s (bands at 320 k-points) on 4 vCPUs, summing to 38 s.", "BoltzTraP2, band interpolation and Boltzmann transport, 2 runs (4 atoms, 3 bands): 8 s (56 irreducible k-points) and 8 s (120 irreducible k-points) on 4 vCPUs (AMD EPYC).", "Together these used 3.6 vCPU-minutes."]}}